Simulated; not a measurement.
{"material": "amorphous Hf₅₅Si₄₅ oxide", "family": "amorphous high-κ oxides", "design": {"base": "Hf", "second": "Si", "second_percent": 45, "third": null, "third_percent": 0, "fourth": null, "fourth_percent": 0, "nitrogen": 0}, "nominal_atomic_percent": {"Hf": 18.33, "O": 66.67, "Si": 15.0}, "method": "One cell of this glass, which learned potentials quenched from the melt and DFT then relaxed. One cell's values scatter about the glass's. Springs kept the hot anions from pairing. So fast a quench leaves more disorder than a real glass has, and the composition may really crystallise or unmix. VASP then calculated the cells in r²SCAN+rVV10 at one k-point, without spin. A cell counts as relaxed if no force is over 0.15 eV/Å. A learned potential proposes how the ions follow a strain or a field, and directions in which it slides are pinned. That can leave one cell's modulus a fifth too high. The moduli are Voigt's averages, an upper bound. Neighbours are counted within 1.32 times the cation's usual distance to its three nearest anions, and their means are over the cations. The mean bond length averages each kind of bond's median. The formation energy is from the elements' crystals and molecules, whose runs had their own cutoff and k-meshes, with no correction. The electrons' responses are plain r²SCAN's. The spectrum is of independent electrons on a finer mesh, with the empty bands raised by HSE06's shift. Tauc's line is fitted where α is 30,000 to 200,000 per cm, and no gap is given where it ends well below the cells' lowest transitions. The index is at 633 nm, from ε∞ in a finite field, with that spectrum's dispersion.", "check_against_measurements": {"summary": "Against measurements on dense films and bulk glasses of oxides and oxynitrides, this method's mean error, and its root-mean-square error in a change, were: density 1% low and 5% (45 cases); Young's modulus 18% low and 21% (29 cases); index 1% high and 3% (34 cases); dielectric constant κ 3% low and 37% (76 cases); Tauc gap 13% low and 23% (31 cases, and 1 with no value). Over amorphous materials of all sorts, they were 1% high and 2% for 50 bond lengths, and 1% high and 13% for 53 coordination numbers. No formation energy or thermal conductivity was compared.", "properties": {"density": {"bar": "met", "least_change_taken_as_resolved": "12%"}, "Young's modulus": {"bar": "missed, with an error in a change of 21% (23% among films), against a bar of 11% and 64% for predicting no change", "least_change_taken_as_resolved": "26%"}, "refractive index": {"bar": "missed, with an error in a change of 4.1% among films, against a bar of 3.5% and 19% for predicting no change", "least_change_taken_as_resolved": "7%"}, "dielectric constant κ": {"bar": "missed, with an error in a change of 37% (45% among films), against a bar of 15% and 90% for predicting no change", "least_change_taken_as_resolved": "57%"}, "Tauc gap": {"bar": "missed, with an error in a change of 23%, against a bar of 9% and 39% for predicting no change", "least_change_taken_as_resolved": "26%"}, "mean bond length": {"bar": "missed, with an error in a change of 2.7% among films, against a bar of 2% and 22% for predicting no change", "least_change_taken_as_resolved": "4%"}, "mean coordination number": {"bar": "missed, with an error in a change of 13% (15% among films), against a bar of 10% and 69% for predicting no change", "least_change_taken_as_resolved": "17%"}}}, "atoms_in_the_cell": {"Hf": 18, "O": 66, "Si": 15}, "density_g_per_cm3": 5.756, "youngs_modulus_gpa": 91.137, "mean_coordination": 5.121, "mean_bond_length_angstrom": 1.922, "formation_energy_ev_per_atom": -3.319, "bulk_modulus_gpa": 59.135, "shear_modulus_gpa": 36.656, "failures": [], "structure_from_the_learned_potential": {"cubic_cell_side_angstrom": 11.093, "positions_angstrom": {"Hf": [[1.827, 0.614, 5.117], [5.603, 10.74, 5.149], [6.956, 10.016, 11.013], [3.62, 5.41, 4.042], [1.052, 7.26, 3.206], [10.558, 9.951, 4.275], [0.435, 4.372, 4.307], [3.07, 8.723, 5.353], [6.849, 6.588, 8.56], [8.337, 0.839, 8.166], [8.659, 4.206, 9.771], [1.455, 4.071, 10.558], [1.056, 6.285, 7.098], [10.848, 10.222, 9.816], [8.939, 4.241, 2.499], [0.078, 1.376, 1.875], [9.331, 6.821, 4.48], [0.168, 2.414, 8.056]], "O": [[4.873, 6.196, 8.253], [8.101, 6.209, 2.821], [1.664, 1.81, 6.83], [7.262, 3.392, 5.863], [3.787, 0.761, 8.118], [3.693, 10.672, 4.606], [10.84, 0.114, 0.424], [1.542, 10.774, 9.113], [5.46, 1.618, 4.851], [10.587, 7.37, 7.642], [2.154, 2.698, 9.156], [5.157, 6.077, 5.096], [0.508, 8.386, 10.082], [5.908, 5.751, 1.452], [9.505, 2.675, 6.979], [7.519, 7.145, 5.226], [5.247, 8.681, 5.536], [1.092, 2.78, 0.871], [10.426, 5.583, 3.043], [3.636, 7.395, 10.238], [4.899, 2.69, 9.252], [3.865, 4.78, 10.331], [1.893, 2.733, 4.674], [0.721, 4.072, 6.734], [7.148, 11.018, 9.383], [1.764, 5.272, 3.095], [9.388, 4.715, 5.198], [2.174, 5.624, 8.71], [8.376, 6.464, 10.012], [6.555, 4.765, 9.769], [4.408, 4.087, 2.842], [5.57, 3.283, 0.612], [6.946, 10.358, 3.805], [4.967, 9.705, 0.044], [10.803, 3.872, 9.451], [10.231, 1.011, 8.948], [5.968, 7.741, 3.191], [9.592, 8.717, 5.66], [7.971, 7.909, 7.635], [7.446, 7.924, 0.985], [1.09, 5.871, 0.055], [2.4, 10.25, 6.661], [7.261, 0.73, 6.326], [1.071, 0.393, 3.228], [8.009, 2.499, 9.184], [8.323, 4.993, 7.72], [7.895, 1.653, 3.86], [8.871, 9.17, 10.545], [1.368, 8.014, 1.462], [9.501, 11.069, 2.927], [0.282, 6.383, 5.155], [9.609, 9.931, 8.043], [10.084, 7.151, 0.71], [3.633, 3.241, 7.045], [3.877, 9.399, 8.672], [11.085, 0.153, 5.642], [2.52, 4.923, 5.604], [3.067, 7.355, 3.825], [10.235, 8.156, 3.287], [7.038, 3.76, 2.762], [1.304, 9.069, 4.381], [2.458, 7.539, 6.754], [6.129, 8.174, 9.615], [10.433, 2.963, 3.133], [7.378, 0.19, 1.408], [9.002, 3.989, 0.606]], "Si": [[6.012, 7.389, 4.804], [3.631, 6.077, 9.276], [2.226, 3.369, 6.208], [5.278, 3.885, 10.246], [0.556, 7.382, 0.227], [5.73, 4.171, 1.959], [2.828, 10.541, 8.204], [6.819, 6.903, 2.116], [4.589, 8.684, 9.942], [8.644, 3.993, 6.474], [8.768, 7.639, 11.064], [9.436, 8.489, 7.3], [7.894, 0.282, 2.935], [6.991, 1.97, 5.187], [3.587, 2.327, 8.393]]}}, "structure_relaxed_by_dft": {"cubic_cell_side_angstrom": 11.06, "positions_angstrom": {"Hf": [[1.836, 0.609, 5.096], [5.597, 10.713, 5.168], [6.915, 9.987, 10.966], [3.601, 5.373, 4.045], [1.056, 7.228, 3.193], [10.542, 9.929, 4.236], [0.426, 4.342, 4.303], [3.063, 8.691, 5.33], [6.824, 6.566, 8.524], [8.298, 0.86, 8.137], [8.665, 4.212, 9.741], [1.474, 4.061, 10.514], [1.059, 6.261, 7.069], [10.793, 10.205, 9.779], [8.924, 4.244, 2.502], [0.087, 1.378, 1.872], [9.31, 6.812, 4.479], [0.174, 2.386, 8.035]], "O": [[4.852, 6.17, 8.221], [8.086, 6.199, 2.818], [1.676, 1.803, 6.804], [7.213, 3.401, 5.851], [3.796, 0.74, 8.066], [3.684, 10.63, 4.618], [10.777, 0.137, 0.415], [1.524, 10.785, 9.076], [5.421, 1.615, 4.797], [10.539, 7.346, 7.598], [2.165, 2.674, 9.125], [5.141, 6.042, 5.094], [0.516, 8.371, 10.026], [5.881, 5.728, 1.451], [9.468, 2.652, 6.95], [7.498, 7.091, 5.246], [5.238, 8.653, 5.536], [1.116, 2.767, 0.861], [10.41, 5.576, 3.035], [3.617, 7.349, 10.229], [4.91, 2.669, 9.218], [3.856, 4.745, 10.301], [1.908, 2.735, 4.649], [0.698, 4.045, 6.712], [7.102, 10.989, 9.333], [1.763, 5.24, 3.099], [9.36, 4.69, 5.166], [2.157, 5.578, 8.688], [8.362, 6.45, 9.975], [6.547, 4.762, 9.746], [4.385, 4.047, 2.843], [5.558, 3.257, 0.616], [6.946, 10.325, 3.819], [4.932, 9.678, 0.061], [10.782, 3.855, 9.413], [10.175, 1.017, 8.942], [5.957, 7.722, 3.198], [9.551, 8.711, 5.629], [7.929, 7.913, 7.617], [7.418, 7.902, 0.977], [1.088, 5.855, 0.051], [2.371, 10.202, 6.639], [7.203, 0.747, 6.305], [1.06, 0.363, 3.217], [7.978, 2.514, 9.158], [8.315, 4.988, 7.693], [7.876, 1.661, 3.848], [8.843, 9.16, 10.504], [1.39, 7.998, 1.45], [9.476, 11.057, 2.9], [0.285, 6.362, 5.137], [9.577, 9.92, 8.01], [10.067, 7.154, 0.715], [3.639, 3.235, 7.017], [3.841, 9.351, 8.659], [11.059, 0.15, 5.631], [2.492, 4.932, 5.623], [3.071, 7.315, 3.818], [10.206, 8.135, 3.27], [7.022, 3.76, 2.776], [1.306, 9.031, 4.367], [2.458, 7.518, 6.752], [6.106, 8.15, 9.599], [10.409, 2.948, 3.12], [7.337, 0.197, 1.4], [8.991, 3.986, 0.609]], "Si": [[5.998, 7.357, 4.81], [3.613, 6.045, 9.248], [2.221, 3.36, 6.197], [5.283, 3.863, 10.216], [0.572, 7.373, 0.214], [5.71, 4.146, 1.964], [2.809, 10.501, 8.175], [6.796, 6.883, 2.112], [4.561, 8.647, 9.931], [8.615, 3.977, 6.449], [8.748, 7.628, 11.028], [9.396, 8.478, 7.268], [7.866, 0.288, 2.923], [6.944, 1.99, 5.153], [3.596, 2.307, 8.36]]}}, "run_times": ["melt and quench on the learned potential PET-MAD-S 1.6 (with VASP's single points, to correct its pressure), 6 runs (99 to 102 atoms): 4,412 to 6,954 s each on 4 vCPUs (AMD EPYC, Intel Xeon).", "r²SCAN+rVV10 relaxation in VASP, 6 runs (99 to 102 atoms): 253 to 1,732 s each on 16 vCPUs (AMD EPYC, Intel Xeon).", "r²SCAN response to a field in VASP, 4 runs (99 to 102 atoms): 686 to 1,959 s each on 16 vCPUs (AMD EPYC, Intel Xeon).", "r²SCAN+rVV10 force constants in VASP, 4 runs (99 to 102 atoms): 441 to 911 s each on 16 vCPUs (AMD EPYC, Intel Xeon).", "r²SCAN+rVV10 elastic constants in VASP, 6 runs (99 to 102 atoms): 911 to 1,372 s each on 16 vCPUs (AMD EPYC, Intel Xeon).", "HSE06 levels in VASP, 4 runs (99 to 102 atoms): 198 to 270 s each on 16 vCPUs (AMD EPYC, Intel Xeon).", "r²SCAN optical spectrum in VASP, 4 runs (99 to 102 atoms): 440 to 995 s each on 16 vCPUs (AMD EPYC)."]}